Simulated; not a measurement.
{"formula": "MgPtAu", "space_group": "Cmcm", "property": "optical response and colour of a metal", "method": {"name": "r²SCAN", "program": "dft", "known_error": "In our tests on 21 metals, its reflectance near 633 nm missed the measured one by 4 percentage points in the median, but by 19 to 28 in copper, TiN and AuAl₂, and in an earlier test by 38 in VN."}, "notes": ["The spectrum is that of independent particles, without local fields or spin–orbit coupling. The free electrons' damping isn't calculated, but taken as 0.1 eV. The transitions between bands are smeared by 0.1 eV, and their lifetimes, which would smooth peaks and dips, are left out.", "A reflectance is a flat surface's at normal incidence, and the colour is that of its mirror reflection in daylight. They and ε are means over polarisations. The film is free-standing and has that mean ε, and the sunlight is AM1.5G. The sphere is far smaller than the wavelength, and a value for a range is a mean over photon energy.", "r²SCAN puts the filled d bands of Au too high, so any transitions from them begin too low, in a true metal by some tenths of an eV.", "The lowest plasmon is taken as the first energy at which ε₁ rises through zero with an ε₂ under 2, or under 5 if that zero is sharp."], "structure": {"cell": {"a": 3.953, "b": 12.264, "c": 4.07}, "sites": [["Mg", "4c", 0, 0.1006, 0.25], ["Pt", "4c", 0, 0.7499, 0.25], ["Au", "4c", 0, 0.4191, 0.25]], "relaxed_in": "r²SCAN", "starting_structure": "a calculated one from the Alexandria database"}, "values": {"unscreened_plasma_energy_of_free_electrons_eV": 5.92, "least_unscreened_plasma_energy_over_polarisations_eV": 5.4, "polarisation_of_plasmon_and_onset": "along c", "lowest_plasmon_eV": null, "interband_onset_eV": null, "reflectance_percent": {"450 nm": 53, "550 nm": 61, "633 nm": 64, "650 nm": 64}, "permittivity_at_633_nm": {"ε1": -9.0, "ε2": 20}, "interband_ε2": {"0.5 eV": 36, "0.75 eV": 40, "1 eV": 26, "1.25 eV": 22, "1.5 eV": 24, "2 eV": 18, "3 eV": 11, "5 eV": 5.6}, "plasmonic_quality_−ε1/ε2_at_633_nm": 0.46, "colour_CIELAB": {"L*": 82, "a*": 0, "b*": 7, "C*": 7}, "sunlight_absorbed_by_an_opaque_piece_percent": 36, "daylight_through_a_10_nm_film_percent": 26, "width_of_hyperbolic_range_eV": 0.0, "absorption_of_a_small_sphere_in_water_um2_per_um3": {"400 to 700 nm": 19, "700 to 1350 nm": 5.0}, "mean_interband_ε2_from_800_to_2500_nm": 29}, "ground_state": {"method": "r²SCAN", "program": "dft", "energy_above_hull_meV_per_atom": 76, "magnetic_order": "none"}, "notes_on_the_results": {"notes": ["The free electrons' plasma energy is 5.92 eV (5.4 along a, 6.0 along b and 6.3 along c). The plasmon is given for light polarised along c, where the crystal conducts best. That polarisation's ε₁ first rises through zero at 8.70 eV, but with an ε₂ of 2.5 that is too damped to count as a plasmon. With such a loss a zero counts only if its width is under a fifth of its energy, and this one's width is 6.13 eV. That polarisation has no plasmon up to 24 eV.", "For light polarised along c, the ε₂ of the transitions between bands is already over 1 at 0.3 eV, the lowest energy that is looked at, so no onset is given.", "At 633 nm, by axis, ε is −4.7 + 23i along a, −14 + 18i along b and −7.9 + 17i along c. Depending on the polarisation, it reflects 60% along a, 70% along b and 62% along c, a contrast of 10 points.", "The absorption of a small sphere of it in water has no strong, clear peak between 0.5 and 5 eV, but rises to 85 μm² per μm³ by 5 eV. The sphere's plasmon needs ε₁ near −3.5 and a small ε₂.", "From 1.10 eV to 1.64 eV, ε₁ is negative for one polarisation and positive for another, and that is the widest of several such stretches. But to count as hyperbolic it has to be larger in size than ε₂ in both, and no such range is 0.05 eV wide. Within that stretch it comes nearest at 1.44 eV, where ε is 3.9 + 26i along a, −16 + 25i along b and −3.4 + 20i along c."]}, "run_times": {"this_property": ["r²SCAN single point with independent-particle optics (6 atoms, 648 k-points, 324-point k-mesh for the optics, 89 bands, k·p interpolation between the k-points): 75 s on 4 vCPUs (Intel Xeon)."]}}